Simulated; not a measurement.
{"formula": "Ni4Cu", "space_group": "Immm", "property": "magnetic ground state among collinear orders", "method": {"name": "r²SCAN", "program": "dft", "known_error": "On metals of V to Ni other than oxides and halides in our tests, it told rightly whether a magnet has a net moment or is an antiferromagnet in 82 of 96, made strong magnets' net moments 14% too large on average, and gave moments to 13 of 22 that have no magnetic order. Its competing phases and elements may have used any of our builds. Put on one zero, their energies agreed within 0.13 meV per atom in nine of ten, but about one magnetic run in fifty ended in another state."}, "notes": ["The moments are spins alone, and a site's is that within a sphere whose radius is about 0.4 of its atom's shortest bond.", "A label such as Ni1 counts that element's sites, in the structure's order.", "Moments that are too large can reverse the polarisation's sign, as they do in iron.", "In our tests r²SCAN made most magnetic metals' net moments too large, a few by over half. A weak moment can be several times too large, and even a large one may not be real."], "caution": "Some of these results are doubtful; see the notes after them.", "values": {"magnetic_order": "ferromagnetic", "kind_of_order_is_decided_in_this_method": true, "net_moment_μB_per_formula_unit": 2.64, "magnetisation_T": 0.58, "site_moments_μB": {"Ni1": 0.78, "Ni2": 0.67}, "spin_polarisation_at_fermi_level_percent": -69, "list_of_orders": [{"order": "parallel spins", "energy_meV_per_magnetic_atom": 0}, {"order": "spins opposed in none of the Ni1–Ni2 pairs at 2.44 Å, none of the Ni1–Ni1 pairs at 2.46 Å, all of the Ni2–Ni2 pairs at 2.53 Å and all of the Ni1–Ni1 pairs at 4.97 Å", "energy_meV_per_magnetic_atom": 9.5}, {"order": "spins opposed in all of the Ni1–Ni2 pairs at 2.44 Å, 2/3 of the Ni1–Ni1 pairs at 2.46 Å, none of the Ni2–Ni2 pairs at 2.53 Å and none of the Ni1–Ni1 pairs at 4.97 Å (0.4 to 0.7 μB on Ni)", "energy_meV_per_magnetic_atom": 44}]}, "structure": {"cell": {"a": 2.469, "b": 3.49, "c": 12.376}, "sites": [["Ni", "4i", 0, 0, 0.2009], ["Ni", "4i", 0, 0, 0.3979], ["Cu", "2a", 0, 0, 0]], "relaxed_in": "r²SCAN", "starting_structure": "a calculated one from the Alexandria database"}, "ground_state": {"method": "r²SCAN", "program": "dft", "energy_above_hull_meV_per_atom": 35}, "notes_on_the_results": {"notes": ["By their coarse meshes of k-points, the list's energies can be several meV off.", "The polarisation is averaged over about 0.1 eV, and is negative since it favours the minority spin.", "This is the lowest state found from 21 collinear starts. The list's distances and energies, per Ni, are from rougher runs with fewer k-points, on the structure relaxed from parallel spins. With the two compared states relaxed and with the full k-points, the best other state lies 8.9 meV per Ni higher. The list leaves out further states, from +58 up."]}}